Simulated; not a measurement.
{"formula": "LiVO2", "space_group": "R-3m", "property": "sound speeds, the Debye temperature, and rough estimates of the thermal conductivity", "method": {"name": "Christoffel's equation for sound, starting from the crystal as relaxed in vdW-DF3-opt2", "program": "VASP 6.6.1", "in_general": "The elastic constants, from strained cells in the ground state's own method, give the speeds and the Debye temperature. Cahill's model gives the conductivity of a glass, and Slack's formula a rough one for the crystal, with no scattering calculated and the anharmonicity guessed from Poisson's ratio. In our test on 51 measured crystals, with r²SCAN's elastic constants, Slack's was typically off by a factor of 2.6, either way. The ground state's own program gives the stresses. Our own scripts fit the elastic constants to them, and apply the published formulas.", "caveats": ["The ground state's runs didn't search the filling of the open d or f shell, so a state of lower energy, perhaps with a gap, may have been missed."]}, "structure": {"cell": {"a": 2.831, "c": 14.748}, "sites": [["Li", "3a", 0, 0, 0], ["V", "3b", 0, 0, 0.5], ["O", "6c", 0, 0, 0.2461]], "relaxed_in": "vdW-DF3-opt2", "starting_structure": "a calculated one from the Materials Project"}, "values": {"longitudinal_sound_speed_of_a_polycrystal_in_km/s": null, "shear_sound_speed_of_a_polycrystal_in_km/s": null, "Debye_mean_of_the_sound_speeds_in_km/s": null, "highest_sound_speed_in_any_direction_in_km/s": null, "lowest_sound_speed_in_any_direction_in_km/s": null, "acoustic_impedance_of_a_polycrystal_in_MRayl": null, "Debye_temperature_from_the_elastic_constants_in_K": null, "least_lattice_thermal_conductivity_at_300_K_by_Cahill's_model_in_W/(m_K)": null, "lattice_thermal_conductivity_at_300_K_by_Slack's_formula_in_W/(m_K)": null}, "notes_on_the_results": {"notes": ["Sound, from the elastic constants by VASP's vdW-DF3-opt2: not settled, since a strained cell's calculation failed."]}, "run_times": {"this_calculation": ["The learned potential PET-OMat, finite-difference Hessian to precondition DFT's relaxation, 5 runs (16 atoms): 8 to 10 s each on 4 vCPUs (Intel Xeon), summing to 42 s.", "VASP, vdW-DF3-opt2 relaxation in a fixed cell for the elastic constants, 4 runs (16 atoms, 1,200 k-points, spin-polarised): from 37 min (4 steps) to 49 min (3 steps) on 32 vCPUs, summing to 2.9 h.", "VASP, vdW-DF3-opt2 relaxation in a fixed cell for the elastic constants, unfinished (16 atoms, 1,200 k-points, spin-polarised): 10 h on 32 vCPUs (AMD EPYC).", "Together these used 413 vCPU-hours."]}}